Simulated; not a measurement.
{"formula": "Rb3Na2ScF9", "space_group": "P-3m1", "property": "magnetic ground state among collinear orders", "method": {"name": "r²SCAN", "program": "dft", "known_error": "On oxides and halides that come out as metals without a U in our tests, it told rightly whether a magnet has a net moment or is an antiferromagnet in 25 of 44, and gave moments to 32 of 38 that have no magnetic order. Its competing phases and elements may have used any of our builds. Put on one zero, their energies agreed within 0.13 meV per atom in nine of ten, but about one magnetic run in fifty ended in another state."}, "notes": ["The moments are spins alone, and a site's is that within a sphere whose radius is about 0.4 of its atom's shortest bond.", "A label such as F1 counts that element's sites, in the structure's order.", "r²SCAN can give a metal moments that are too large, or that the real one lacks, and can choose the wrong order."], "caution": "Some of these results are doubtful; see the notes after them.", "values": {"magnetic_order": "ferromagnetic", "kind_of_order_is_decided_in_this_method": false, "net_moment_μB_per_formula_unit": 1.0, "magnetisation_T": 0.048, "site_moments_μB": {"F1": 0.33}, "spin_polarisation_at_fermi_level_percent": -100, "whole_band_gap_of_the_insulating_spin_eV": 7.96, "list_of_orders": [{"order": "parallel spins", "energy_meV_per_magnetic_atom": 0}, {"order": "spins opposed in none of the F1–F1 pairs at 3.01 Å and all at 7.67 Å", "energy_meV_per_magnetic_atom": 0.0}, {"order": "spins opposed in 1/3 of the F1–F1 pairs at 3.01 Å and none at 7.67 Å", "energy_meV_per_magnetic_atom": 21}, {"order": "spins opposed in 1/3 of the F1–F1 pairs at 3.01 Å and all at 7.67 Å", "energy_meV_per_magnetic_atom": 21}]}, "structure": {"cell": {"a": 6.019, "c": 7.673}, "sites": [["Rb", "1a", 0, 0, 0], ["Rb", "2d", "1/3", "2/3", 0.3256], ["Na", "2d", "1/3", "2/3", 0.8125], ["Sc", "1b", 0, 0, 0.5], ["F", "3e", 0.5, 0, 0], ["F", "6i", 0.1572, 0.8428, 0.6519]], "relaxed_in": "r²SCAN", "starting_structure": "a calculated one from the Alexandria database"}, "ground_state": {"method": "r²SCAN", "program": "dft", "energy_above_hull_meV_per_atom": 39}, "notes_on_the_results": {"notes": ["By their coarse meshes of k-points, the list's energies can be several meV off.", "The polarisation is averaged over about 0.1 eV, and is negative since it favours the minority spin.", "The magnetic order is undecided, since the lowest states are too close to rank with confidence. One of them has opposed spins and no net moment, and the values are for another.", "This is the lowest state found from eight collinear starts. The list's distances and energies, per magnetic atom, are from rougher runs with fewer k-points, on the structure relaxed from parallel spins. With the full k-points, and relaxed only where that promised a gain, the best other state lies within 0.1 meV per magnetic atom of it. The list leaves out further states, from +38 up. The atoms that count as magnetic here are 1/3 of the F.", "The ground state's Fermi level lies about 0.1 eV below a gap of about 7.5 eV, with 1 hole between them for every 15 atoms. It is a half-metal, with its gap in the majority spin. The crystal's carriers and moments are those of holes in its anions' p bands. A functional without exact exchange spreads such holes too far, and so can a hybrid on the same symmetric structure. A real crystal would probably trap them, on single anions or in bonds between two, and not be a magnetic metal."]}}